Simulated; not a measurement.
{"formula": "Ti3Fe2Rh", "space_group": "P4/mmm", "property": "magnetocrystalline anisotropy and orbital moments", "method": {"name": "r²SCAN with spin–orbit coupling, in the projected form, by second variation, summed by tetrahedra", "program": "dft", "known_error": "On 20 ferromagnetic metals in our tests, given their measured structures and orders, it had the measured easy direction for 16 and the anisotropy constant within a factor of two for 10, but another order can reverse its sign. r²SCAN has no unique form for spins that can tilt. On 60 random magnets with small cells, in the DFT code but with smearing, older PAW data and coarser k-meshes, the spin–orbit part in its multicollinear form, which we trust less, differed from the projected form's by a median of 21%, and had the other sign for 6. In the projected form, second variation came within 10% of self-consistent runs for 56 of the 58 of those that had both."}, "notes": ["The anisotropy is for 0 K, and includes the dipolar energy. We haven't tested the orbital moments against measurements.", "An element's sites are numbered as they come in the structure.", "The remaining notes are on the crystal's structure and ground state.", "r²SCAN can give a metal moments that are too large, or that the real one lacks, and can choose the wrong order."], "caution": "Some of these results are doubtful; see the notes after them.", "values": {"anisotropy_constant_MJ_per_m3": -0.0052, "anisotropy_energy_meV_per_magnetic_atom": -0.0013, "easy_plane_at_right_angles_to": "c", "direction_is_clear_of_the_k_point_error": false, "spin_magnetisation_T": 0.12, "orbital_moments_μB": {"spins along c": {"Ti1": -0.016, "Ti2": -0.01, "Fe": 0.026, "Rh": 0.006}, "spins along a": {"Ti1": -0.017, "Ti2": -0.012, "Fe": 0.025, "Rh": 0.013}}}, "structure": {"cell": {"a": 3.006, "c": 9.128}, "sites": [["Ti", "1a", 0, 0, 0], ["Ti", "2g", 0, 0, 0.321], ["Fe", "2h", 0.5, 0.5, 0.1665], ["Rh", "1d", 0.5, 0.5, 0.5]], "relaxed_in": "r²SCAN", "starting_structure": "a calculated one from the Alexandria database"}, "ground_state": {"method": "r²SCAN", "program": "dft", "energy_above_hull_meV_per_atom": 0, "magnetic_order": "ferrimagnetic"}, "notes_on_the_results": {"notes": ["Spin–orbit coupling is added to the collinear state by second variation. In r²SCAN the spin moments within atomic spheres are Ti1 −0.71, Ti2 −0.45, Fe 1.59, Rh 0.13 μB. The magnetic atoms are taken to be those of Fe.", "The spins come out lying in the plane at right angles to c. Along c they cost 0.0013 meV per magnetic atom more, so K = −0.0052 MJ/m³, to within about 0.0331 from the k-points and how they are summed. K is too near its error, so which direction is easier isn't settled.", "In meV per magnetic atom, the energy along a less that along c is made of −0.0018 from spin–orbit coupling in second variation with smearing, +0.0050 from removing the smearing and −0.0045 from the dipolar fields between the atoms (without a sample's shape). Half the change in each element's spin–orbit energy is Ti −0.0075, Fe −0.0103, Rh +0.0159. That splits what two elements cause together equally between them, and would add up to the first part if second order were exact. The shares leave out what removing the smearing adds, so they are at best a rough guide to which element causes the anisotropy.", "Orbital moments are means over a site's atoms, projected on orthogonalised (Löwdin) atomic orbitals, in second variation, and positive where parallel to the atom's spin.", "The anisotropy field 2|K|/M would be 0.110 T, but no field, magnetic hardness or energy product is given as a value, since K's sign isn't settled.", "The elements' parts nearly cancel, so second variation may be far off a self-consistent result.", "The dipolar part is summed over the spin density of the run without spin–orbit coupling. It leaves out each atom's field on itself, taking an atom to be all the points that lie nearest to it. With touching spheres as the atoms, it would be −0.0043 meV per magnetic atom, in place of −0.0045.", "In its projected form, r²SCAN sees the spin density only along the direction that is being tested, so a tilt of the spins away from that direction has no exchange field.", "The finest k-mesh has 3,456 points. The directions' energies are summed on it by tetrahedra, which have no smearing but converge more slowly with the k-mesh. The density, the spin and orbital moments and the elements' shares have a Gaussian smearing of 0.1 eV. The PAW data and the cutoff, of 561 eV, are the defaults of the DFT code."]}, "run_times": {"this_property": ["r²SCAN single point (6 atoms, 432 k-points, spin-polarised): 10 s on 4 vCPUs (Intel Xeon).", "NumPy and SciPy, dipolar sum over the spin density: 2 s on 4 vCPUs (Intel Xeon).", "r²SCAN single point with force-theorem magnetic anisotropy, continued from the converged state (6 atoms, 432 k-points, 3,456-point k-mesh for the non-self-consistent bands, spin-polarised): 79 s on 4 vCPUs (Intel Xeon).", "Together these used 6.1 vCPU-minutes."]}}